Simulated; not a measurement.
{"formula": "Cs2HfTe3", "space_group": "Cmcm", "property": "effective masses", "method": {"name": "r²SCAN+rVV10 without spin–orbit coupling or phonons, as the bare bands' conductivity masses, averaged over each edge's carriers at 300 K", "program": "The DFT code and BoltzTraP2 26.3.1", "known_error": "In our tests against HSE06 with spin–orbit coupling, r²SCAN's mean masses were 8% off for the electrons of 12 semiconductors and 13% off for the holes of nine, which were mostly too light."}, "notes": ["A carrier's mass is the harmonic mean over directions.", "The distance to the next band is the least at one k-point, among the states within 0.1 eV of the edge.", "Spin–orbit coupling on its heavy atoms can change the masses markedly.", "Coordinates of k are in the reciprocal axes of the conventional cell.", "The remaining notes are on the crystal's structure and ground state.", "The gap in r²SCAN+rVV10 is typically 20 to 30% too narrow, by our tests."], "values": {"electron_mass_mₑ": 0.5, "electron_masses_by_direction_mₑ": {"along c": 0.17, "along a": 4.5, "along b": 28}, "electron_density_of_states_mass_mₑ": 1.8, "effective_density_of_conduction_states_at_300_K_per_cm3": 6.1e+19, "conduction_bottom_at": "zone-boundary point k = (1, 0, 0)", "distance_to_the_next_conduction_band_eV": 0.73, "hole_mass_mₑ": 0.38, "hole_masses_by_direction_mₑ": {"along c": 0.13, "along b": 4.6, "along a": 39}, "hole_density_of_states_mass_mₑ": 1.7, "effective_density_of_valence_states_at_300_K_per_cm3": 5.5e+19, "valence_top_at": "zone-boundary point k = (1, 0, 0)", "distance_to_the_next_valence_band_eV": 0.08}, "structure": {"cell": {"a": 13.547, "b": 10.18, "c": 7.619}, "sites": [["Cs", "8g", 0.1505, 0.1697, 0.25], ["Hf", "4c", 0, 0.5806, 0.25], ["Te", "4c", 0, 0.8441, 0.25], ["Te", "8e", 0.3563, 0, 0]], "relaxed_in": "r²SCAN+rVV10", "starting_structure": "a calculated one, made by putting other elements into a structure from the Materials Project or the Crystallography Open Database and relaxing it with the learned potential PET-OMat"}, "ground_state": {"method": "r²SCAN+rVV10", "program": "dft", "energy_above_hull_meV_per_atom": 0, "magnetic_order": "none"}, "run_times": {"this_property": ["r²SCAN+rVV10 single point with band energies, 6 runs (12 atoms, 3×3×3 k-mesh): from 7 s (bands at 24 k-points) to 29 s (bands at 249 k-points) on 16 vCPUs, summing to 1.8 min.", "BoltzTraP2, band interpolation and Boltzmann transport (12 atoms, 4 bands, 578 irreducible k-points): 7 s on 4 vCPUs (Intel Xeon).", "Together these used 28 vCPU-minutes."]}}